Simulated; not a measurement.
{"formula": "Ba3Al2As4", "space_group": "C2/c", "property": "effective masses", "method": {"name": "r²SCAN+rVV10 without spin–orbit coupling or phonons, as the bare bands' conductivity masses, averaged over each edge's carriers at 300 K", "program": "The DFT code and BoltzTraP2 26.3.1", "known_error": "In our tests against HSE06 with spin–orbit coupling, r²SCAN's mean masses were 8% off for the electrons of 12 semiconductors and 13% off for the holes of nine, which were mostly too light."}, "notes": ["A carrier's mass is the harmonic mean over directions.", "The distance to the next band is the least at one k-point, among the states within 0.1 eV of the edge.", "The remaining notes are on the crystal's structure and ground state.", "The gap in r²SCAN+rVV10 is typically 20 to 30% too narrow, by our tests."], "caution": "The crystal's structure or ground state is in some doubt; see the notes after the results.", "structure": {"cell": {"a": 13.924, "b": 10.75, "c": 7.174, "beta": 94.4}, "sites": [["Ba", "4e", 0, 0.1002, 0.25], ["Ba", "8f", 0.1282, 0.3713, 0.5705], ["Al", "8f", 0.2057, 0.1231, 0.9334], ["As", "8f", 0.1196, 0.3164, 0.0289], ["As", "8f", 0.1665, 0.0735, 0.5972]], "relaxed_in": "r²SCAN+rVV10", "starting_structure": "a calculated one from the Alexandria database"}, "values": {"electron_mass_mₑ": 0.93, "electron_masses_by_direction_mₑ": {"along b": 0.71, "at 3° from c": 0.78, "at 3° from the normal to the bc plane": 1.8}, "electron_density_of_states_mass_mₑ": 1.4, "effective_density_of_conduction_states_at_300_K_per_cm3": 4.1e+19, "conduction_bottom_at": "Γ", "distance_to_the_next_conduction_band_eV": 0.01, "hole_mass_mₑ": 0.48, "hole_masses_by_direction_mₑ": {"at 10° from the normal to the ab plane": 0.2, "along b": 1.3, "at 10° from a": 2.4}, "hole_density_of_states_mass_mₑ": 0.75, "effective_density_of_valence_states_at_300_K_per_cm3": 1.6e+19, "valence_top_at": "Γ", "distance_to_the_next_valence_band_eV": 0.2}, "ground_state": {"method": "r²SCAN+rVV10", "program": "dft", "energy_above_hull_meV_per_atom": 10, "magnetic_order": "none"}, "notes_on_the_results": {"notes": ["The remaining notes are on the crystal's structure and ground state.", "The crystal lies 10 meV per atom above another structure of this formula, one from the Materials Project in space group Pnma."]}, "run_times": {"this_property": ["r²SCAN+rVV10 single point with band energies, 6 runs (18 atoms, 24 k-points): from 12 s (bands at 33 k-points) to 42 s (bands at 320 k-points) on 16 vCPUs (AMD EPYC), summing to 3.0 min.", "BoltzTraP2, band interpolation and Boltzmann transport (18 atoms, 6 bands, 731 irreducible k-points): 24 s on 4 vCPUs (AMD EPYC).", "Together these used 50 vCPU-minutes."]}}